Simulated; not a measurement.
{"formula": "RaY2Si3O10", "space_group": "P2_1/m", "property": "relaxed structure and formation energy", "method": {"name": "r²SCAN", "program": "dft", "known_error": "On oxides and halides in our tests, it missed measured formation enthalpies by 0.07 eV per atom and volumes by 1% on average."}, "notes": ["A learned potential took the relaxation's first steps, and DFT finished it. No distortion of lower symmetry was looked for, except any that an order of spins or orbitals brings, so the crystal may be unstable against one.", "The values with spin–orbit coupling rest on a further run, with no atom moved. All the others leave it out.", "The hull is built from a list of measured and predicted phases of these elements, in the same method. Most of those were relaxed by a learned potential and then loosely by DFT, which in a few left the potential's cell as it was.", "In our tests the cohesive energies of 22 transition metals missed by 0.4 eV per atom on average, and a compound carries its elements' errors in proportion.", "A label such as Si1 counts that element's sites, in the structure's order.", "The formation energy is relative to bcc Ra, hcp Y (ferromagnetic in r²SCAN, unlike the real metal; the moments lower that metal by about 40 meV per Y atom), diamond Si and O₂ molecules.", "Our list of phases has no other structure of this formula, so none was compared.", "Nearly all the compounds of Ra from which the hull is built are copies of like elements' compounds, so a missing competing phase is likelier than usual.", "Radium has no stable isotope, so this crystal is radioactive.", "The gap in r²SCAN is typically 20 to 30% too narrow, by our tests."], "structure": {"cell": {"a": 5.417, "b": 12.349, "c": 6.899, "beta": 106.95}, "sites": [["Ra", "2e", 0.2397, 0.25, 0.4702], ["Y", "4f", 0.1531, 0.5995, 0.1845], ["Si", "2e", 0.4223, 0.25, 0.0047], ["Si", "4f", 0.3063, 0.5619, 0.7186], ["O", "2e", 0.1272, 0.25, 0.8601], ["O", "2e", 0.6334, 0.25, 0.8812], ["O", "4f", 0.0982, 0.5518, 0.8497], ["O", "4f", 0.1723, 0.6212, 0.5054], ["O", "4f", 0.4384, 0.0525, 0.7006], ["O", "4f", 0.4561, 0.1439, 0.1527]], "relaxed_in": "r²SCAN", "before_relaxation": {"source": "a guess, made by putting other elements into another crystal's structure, with its cell estimated from like compounds, by learned potentials and a fit to DFT's volumes", "space_group": "P2_1/m", "cell": {"a": 5.48, "b": 12.354, "c": 6.926, "beta": 107.02}, "sites": [["Ra", "2e", 0.2251, 0.25, 0.4631], ["Y", "4f", 0.1548, 0.5998, 0.1849], ["Si", "2e", 0.4265, 0.25, 0.0069], ["Si", "4f", 0.3063, 0.5597, 0.7196], ["O", "2e", 0.1313, 0.25, 0.8646], ["O", "2e", 0.6374, 0.25, 0.8852], ["O", "4f", 0.1028, 0.5485, 0.8525], ["O", "4f", 0.1684, 0.618, 0.5058], ["O", "4f", 0.4402, 0.0538, 0.7016], ["O", "4f", 0.4622, 0.1438, 0.1545]]}}, "values": {"formation_energy_eV_per_atom": -3.428, "energy_above_hull_meV_per_atom": 0, "cohesive_energy_eV_per_atom": 6.68, "band_gap_eV": 5.48, "gap_is_direct": true, "least_direct_gap_eV": 5.48, "density_g_per_cm3": 4.88, "volume_Å3_per_atom": 13.8, "magnetic_order": "none", "formation_energy_with_spin_orbit_eV_per_atom": -3.427, "band_gap_with_spin_orbit_eV": 5.47, "least_direct_gap_with_spin_orbit_eV": 5.47, "dimensions_of_bonding": 3, "is_polar": false, "nearest_neighbours_Å": {"Si–O": 1.6, "Y–O": 2.2, "Ra–O": 2.79}, "neighbours": {"Ra": "12 O (8 at 2.79 to 3.06 and 4 at 3.44 to 3.52 Å) and 4 Si (1 at 3.53, 1 at 3.63 and 2 at 3.69 Å) [1 more O at 4.07 Å]", "Y": "6 O at 2.20 to 2.36 Å", "Si1 and Si2": "4 O at 1.60 to 1.67 Å [SiO₄ tetrahedron, angles 106 to 115°]", "O1 and O2": "1 Si at 1.61 to 1.62 Å, 2 Y at 2.30 to 2.36 Å and 1 Ra at 2.93 to 3.01 Å", "O3": "1 Si at 1.64 Å, 2 Y at 2.28 and 2.32 Å and 1 Ra at 3.44 Å", "O4": "1 Si at 1.61 Å, 1 Y at 2.20 Å and 2 Ra at 2.79 and 3.52 Å", "O5": "1 Si at 1.60 Å, 1 Y at 2.20 Å and 1 Ra at 2.94 Å", "O6": "2 Si at 1.64 and 1.67 Å (138° apart) and 1 Ra at 3.06 Å"}, "shortest_distances_of_other_pairs_Å": {"Si–Si": 3.09, "Y–Si": 3.4, "Y–Y": 3.58, "Ra–Y": 3.92}, "lowest_mixture_of_other_formulas": [{"formula": "RaY4Si5O17", "space_group": "P2_1/m", "share_of_atoms": 0.844, "formation_energy_eV_per_atom": -3.459, "structure_is_by_analogy": true}, {"formula": "RaSiO3", "space_group": "P2_12_12_1", "share_of_atoms": 0.156, "formation_energy_eV_per_atom": -3.17, "structure_is_by_analogy": true}], "energy_above_that_mixture_meV_per_atom": -14}, "notes_on_the_results": {"notes": ["Through its 12 O, Ra shares faces with 2 Y, edges with 2 Ra, 2 Y and 6 Si, and corners with 4 Y and 2 Si. Through its 6 O, Y shares a face with 1 Ra, edges with 1 Ra and 2 Y, and corners with 2 Ra and 6 Si. Through its 4 O, Si1 shares edges with 2 Ra, and corners with 4 Y and 2 Si (Si–O–Si 138°). Through its 4 O, Si2 shares edges with 2 Ra, and corners with 1 Ra, 4 Y and 1 Si (Si–O–Si 138°).", "The relaxed crystal is itself among the listed phases, one built by analogy with a form of BaY₂Si₃O₁₀.", "No moments survive from a start with parallel spins.", "The band gap is direct, at Γ."]}, "run_times": {"relaxation_and_ground_state": ["The learned potential PET-MAD, first guess at the structure, which DFT may not use (32 atoms): 19 s on 4 vCPUs (AMD EPYC).", "r²SCAN single point, 2 runs (32 atoms): 25 s (105 k-points) and 33 s (24 k-points, spin-polarised) on 16 vCPUs (Intel Xeon).", "r²SCAN single point (32 atoms, 12 k-points): 8 s on 4 vCPUs (AMD EPYC).", "r²SCAN relaxation (32 atoms, 24 k-points, 8 steps): 3.7 min on 16 vCPUs (Intel Xeon).", "r²SCAN single point with band energies (32 atoms, 24 k-points, bands at 80 k-points): 36 s on 16 vCPUs (Intel Xeon).", "r²SCAN single point with band energies (32 atoms, 24 k-points, bands at 5 k-points): 15 s on 4 vCPUs (AMD EPYC).", "r²SCAN+SOC single point with band energies (32 atoms, 12 k-points, bands at 12 k-points): 2.7 min on 16 vCPUs (Intel Xeon).", "Together these used 2.2 vCPU-hours."]}}